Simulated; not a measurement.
{"formula": "CsClO4", "space_group": "Pnma", "property": "phonon spectrum", "method": {"name": "harmonic phonons by finite displacements in r²SCAN", "program": "The DFT code for the forces and phonopy 4.13 for the interpolation, with our own scripts for the force constants and sums", "known_error": "In our tests of r²SCAN on insulators without moments, the highest optical frequency at Γ, without any longitudinal shift, was typically 1.3% from the measured one (91 crystals) and the entropy at 298 K 1.2% (62), with nine in ten within about 6 and 4%, but one soft polar mode was 30% too low."}, "notes": ["The force constants are from frozen waves at 8 distinct wavevectors, on a superlattice that is at least 11 Å across.", "The LO–TO splitting is from Born charges and ε∞ found by perturbation theory with r²SCAN.", "The optical frequencies at Γ are without the shift of the longitudinal modes.", "The sums over the modes are given whether or not the crystal survives to each temperature, and leave out anharmonicity and thermal expansion.", "An instability between the calculated wavevectors could be missed, as could a weak one to a uniform strain.", "The Debye temperature is that of a Debye spectrum with the same mean frequency, and can lie far from the usual one, which rests on the sound waves.", "Wavevectors q are in the reciprocal axes of the conventional cell.", "The remaining notes are on the crystal's structure and ground state.", "The gap in r²SCAN is typically 20 to 30% too narrow, by our tests."], "caution": "Some of these results are doubtful; see the notes after them.", "structure": {"cell": {"a": 9.943, "b": 5.951, "c": 7.856}, "sites": [["Cs", "4c", 0.187, 0.25, 0.1621], ["Cl", "4c", 0.0603, 0.25, 0.6962], ["O", "4c", 0.1644, 0.25, 0.5674], ["O", "4c", 0.4288, 0.25, 0.8815], ["O", "8d", 0.0752, 0.0515, 0.8026]], "relaxed_in": "r²SCAN", "starting_structure": "a calculated one from the Materials Project"}, "values": {"has_imaginary_modes": false, "highest_frequency_cm-1": 1185, "optical_frequencies_at_gamma_cm-1": [22, 31, 37, 38, 40, 43, 43, 49, 51, 54, 56, 57, 58, 69, 70, 72, 79, 82, 82, 84, 87, 92, 93, 98, 101, 103, 103, 106, 107, 108, 110, 110, 114, 454, 454, 454, 458, 458, 458, 459, 460, 614, 614, 614, 616, 618, 618, 618, 620, 622, 623, 627, 630, 945, 945, 945, 946, 1079, 1079, 1090, 1092, 1099, 1104, 1105, 1125, 1125, 1133, 1139, 1181], "highest_longitudinal_frequency_at_gamma_cm-1": 1185, "frequencies_at_zone_boundary_cm-1": {"q = (0, 0, 1/2)": [18, 18, 22, 22, 40, 40, 41, 41, 47, 47, 56, 56, 59, 59, 66, 66, 72, 72, 72, 72, 80, 80, 87, 87, 93, 93, 97, 97, 103, 103, 106, 106, 108, 108, 114, 114, 453, 453, 456, 456, 458, 458, 459, 459, 615, 615, 616, 616, 617, 617, 621, 621, 623, 623, 628, 628, 945, 945, 945, 945, 1081, 1081, 1090, 1090, 1106, 1106, 1123, 1123, 1145, 1145, 1160, 1160], "q = (1/2, 0, 0)": [21, 21, 25, 25, 36, 36, 41, 41, 44, 44, 45, 45, 57, 57, 59, 59, 65, 65, 70, 70, 84, 84, 88, 88, 93, 93, 100, 100, 102, 102, 107, 107, 108, 108, 124, 124, 454, 454, 456, 456, 458, 458, 460, 460, 614, 614, 615, 615, 618, 618, 619, 619, 625, 625, 630, 630, 945, 945, 945, 945, 1079, 1079, 1091, 1091, 1101, 1101, 1116, 1116, 1132, 1132, 1183, 1183], "q = (0, 1/2, 1/2)": [25, 25, 34, 34, 38, 38, 44, 44, 46, 46, 52, 52, 60, 60, 61, 61, 65, 65, 71, 71, 80, 80, 83, 83, 100, 100, 101, 101, 104, 104, 107, 107, 109, 109, 110, 110, 453, 453, 454, 454, 458, 458, 462, 462, 614, 614, 614, 614, 619, 619, 622, 622, 623, 623, 626, 626, 945, 945, 945, 945, 1090, 1090, 1091, 1091, 1109, 1109, 1127, 1127, 1138, 1138, 1151, 1151], "q = (0, 1/2, 0)": [26, 26, 27, 27, 34, 34, 40, 40, 44, 44, 48, 48, 51, 51, 60, 60, 72, 72, 74, 74, 82, 82, 84, 84, 100, 100, 101, 101, 105, 105, 108, 108, 108, 108, 109, 109, 454, 454, 455, 455, 458, 458, 463, 463, 615, 615, 616, 616, 619, 619, 620, 620, 623, 623, 626, 626, 945, 945, 945, 945, 1094, 1094, 1101, 1101, 1110, 1110, 1122, 1122, 1129, 1129, 1149, 1149], "q = (1/2, 0, 1/2)": [28, 28, 32, 32, 34, 34, 40, 40, 47, 47, 52, 52, 59, 59, 69, 69, 69, 69, 70, 70, 80, 80, 86, 86, 93, 93, 98, 98, 103, 103, 107, 107, 108, 108, 115, 115, 454, 454, 455, 455, 458, 458, 459, 459, 615, 615, 617, 617, 617, 617, 619, 619, 626, 626, 627, 627, 945, 945, 945, 945, 1081, 1081, 1090, 1090, 1109, 1109, 1120, 1120, 1137, 1137, 1168, 1168], "q = (1/2, 1/2, 0)": [31, 31, 31, 31, 36, 36, 36, 36, 44, 44, 44, 44, 59, 59, 59, 59, 70, 70, 70, 70, 83, 83, 83, 83, 102, 102, 102, 102, 105, 105, 105, 105, 109, 109, 109, 109, 454, 454, 454, 454, 461, 461, 461, 461, 616, 616, 616, 616, 619, 619, 619, 619, 625, 625, 625, 625, 945, 945, 945, 945, 1102, 1102, 1102, 1102, 1109, 1109, 1109, 1109, 1142, 1142, 1142, 1142], "q = (1/2, 1/2, 1/2)": [34, 34, 34, 34, 39, 39, 39, 39, 54, 54, 54, 54, 58, 58, 58, 58, 67, 67, 67, 67, 80, 80, 80, 80, 102, 102, 102, 102, 105, 105, 105, 105, 109, 109, 109, 109, 454, 454, 454, 454, 460, 460, 460, 460, 614, 614, 614, 614, 621, 621, 621, 621, 625, 625, 625, 625, 945, 945, 945, 945, 1090, 1090, 1090, 1090, 1123, 1123, 1123, 1123, 1140, 1140, 1140, 1140]}, "dispersion_cm-1": {"(ζ, 0, 0)": {"ζ = 0": [0, 0, 0, 22, 31, 37, 38, 40, 43, 44, 51, 54, 57, 57, 57, 58, 69, 70, 72, 79, 82, 84, 84, 87, 92, 93, 98, 101, 103, 103, 106, 107, 108, 110, 114, 131, 454, 454, 454, 458, 458, 458, 459, 460, 614, 614, 615, 616, 618, 618, 618, 620, 622, 627, 630, 630, 945, 945, 945, 946, 1079, 1079, 1090, 1092, 1099, 1104, 1105, 1125, 1125, 1139, 1181, 1185], "ζ = 1/4*": [11, 13, 22, 28, 32, 32, 35, 39, 43, 45, 52, 55, 56, 56, 57, 58, 64, 70, 71, 73, 83, 85, 85, 88, 92, 93, 99, 102, 102, 103, 107, 107, 108, 110, 117, 129, 453, 454, 455, 457, 458, 458, 459, 460, 614, 614, 615, 615, 618, 618, 618, 620, 623, 626, 630, 630, 945, 945, 945, 946, 1079, 1079, 1091, 1092, 1100, 1102, 1109, 1122, 1127, 1137, 1181, 1184], "ζ = 1/2": [21, 21, 25, 25, 36, 36, 41, 41, 44, 44, 45, 45, 57, 57, 59, 59, 65, 65, 70, 70, 84, 84, 88, 88, 93, 93, 100, 100, 102, 102, 107, 107, 108, 108, 124, 124, 454, 454, 456, 456, 458, 458, 460, 460, 614, 614, 615, 615, 618, 618, 619, 619, 625, 625, 630, 630, 945, 945, 945, 945, 1079, 1079, 1091, 1091, 1101, 1101, 1116, 1116, 1132, 1132, 1183, 1183]}, "(0, ζ, 0)": {"ζ = 0": [0, 0, 0, 22, 31, 37, 38, 40, 43, 43, 49, 51, 57, 57, 58, 69, 70, 71, 72, 79, 82, 82, 84, 87, 92, 93, 98, 101, 103, 106, 106, 107, 110, 110, 114, 120, 454, 454, 454, 458, 458, 458, 459, 460, 614, 615, 616, 618, 618, 618, 620, 621, 622, 623, 627, 630, 945, 945, 945, 946, 1079, 1090, 1092, 1099, 1104, 1105, 1125, 1125, 1133, 1139, 1139, 1181], "ζ = 1/4*": [14, 22, 23, 34, 34, 35, 35, 38, 39, 45, 47, 53, 53, 57, 59, 61, 71, 72, 73, 75, 80, 83, 83, 85, 95, 98, 101, 104, 104, 104, 104, 107, 108, 112, 112, 115, 453, 454, 454, 457, 458, 459, 460, 461, 614, 615, 616, 617, 617, 619, 621, 621, 623, 623, 626, 628, 945, 945, 945, 945, 1086, 1094, 1095, 1102, 1105, 1111, 1121, 1122, 1130, 1137, 1139, 1169], "ζ = 1/2": [26, 26, 27, 27, 34, 34, 40, 40, 44, 44, 48, 48, 51, 51, 60, 60, 72, 72, 74, 74, 82, 82, 84, 84, 100, 100, 101, 101, 105, 105, 108, 108, 108, 108, 109, 109, 454, 454, 455, 455, 458, 458, 463, 463, 615, 615, 616, 616, 619, 619, 620, 620, 623, 623, 626, 626, 945, 945, 945, 945, 1094, 1094, 1101, 1101, 1110, 1110, 1122, 1122, 1129, 1129, 1149, 1149]}, "(0, 0, ζ)": {"ζ = 0": [0, 0, 0, 22, 31, 37, 38, 40, 43, 43, 49, 51, 54, 57, 58, 62, 69, 70, 72, 79, 82, 82, 87, 92, 93, 98, 101, 101, 103, 103, 106, 107, 108, 110, 110, 122, 454, 454, 454, 458, 458, 458, 459, 460, 614, 614, 615, 618, 618, 618, 620, 622, 622, 623, 627, 630, 945, 945, 945, 946, 1079, 1079, 1090, 1092, 1104, 1105, 1125, 1125, 1133, 1139, 1154, 1181], "ζ = 1/4*": [9, 13, 20, 26, 30, 39, 41, 41, 44, 44, 50, 55, 56, 57, 62, 63, 69, 71, 72, 76, 80, 82, 85, 92, 93, 97, 98, 99, 103, 103, 106, 108, 108, 109, 111, 119, 453, 454, 454, 457, 458, 458, 459, 460, 615, 615, 615, 617, 617, 618, 621, 621, 623, 623, 627, 629, 945, 945, 945, 946, 1080, 1080, 1090, 1091, 1105, 1106, 1124, 1125, 1136, 1146, 1152, 1174], "ζ = 1/2": [18, 18, 22, 22, 40, 40, 41, 41, 47, 47, 56, 56, 59, 59, 66, 66, 72, 72, 72, 72, 80, 80, 87, 87, 93, 93, 97, 97, 103, 103, 106, 106, 108, 108, 114, 114, 453, 453, 456, 456, 458, 458, 459, 459, 615, 615, 616, 616, 617, 617, 621, 621, 623, 623, 628, 628, 945, 945, 945, 945, 1081, 1081, 1090, 1090, 1106, 1106, 1123, 1123, 1145, 1145, 1160, 1160]}}, "density_of_states": {"bin_width_cm-1": 100, "percent_of_modes": [36, 14, 0, 0, 11, 0, 17, 0, 0, 6, 5, 11]}, "mean_frequency_cm-1": 428, "mean_frequency_by_element_cm-1": {"Cs": 56, "Cl": 643, "O": 468}, "debye_temperature_of_the_mean_frequency_K": 822, "widest_gap_cm-1": 322, "branch_groups": [{"branches": 36, "range_cm-1": [0, 131], "kinetic_energy_percent": {"O": 55, "Cs": 33, "Cl": 12}}, {"branches": 8, "range_cm-1": [453, 463], "kinetic_energy_percent": {"O": 100}}, {"branches": 12, "range_cm-1": [612, 630], "kinetic_energy_percent": {"O": 80, "Cl": 20}}, {"branches": 4, "range_cm-1": [945, 946], "kinetic_energy_percent": {"O": 100}}, {"branches": 12, "range_cm-1": [1079, 1185], "kinetic_energy_percent": {"O": 56, "Cl": 44}}], "zero_point_energy_meV_per_atom": 79.7, "vibrational_free_energy_meV_per_atom": {"50 K": 78, "100 K": 73, "200 K": 53, "298 K": 26, "600 K": -89, "1000 K": -293}, "vibrational_entropy_J_per_K_mol_atoms": {"50 K": 7.0, "100 K": 14.2, "200 K": 23.1, "298 K": 29.4, "600 K": 43.0, "1000 K": 54.7}, "isochoric_heat_capacity_J_per_K_mol_atoms": {"50 K": 8.8, "100 K": 11.5, "200 K": 14.5, "298 K": 17.1, "600 K": 21.7, "1000 K": 23.6}, "isochoric_specific_heat_at_298_K_J_per_g_K": 0.443, "mean_on_site_force_constant_N_per_m": {"Cs": 31, "Cl": 1319, "O": 342}, "rms_displacement_along_one_axis_at_298_K_Å": null, "rms_displacement_along_one_axis_at_0_K_Å": {"Cs": 0.053, "Cl": 0.059, "O": 0.087}, "rms_displacement_by_axis_at_298_K_Å": null}, "measured": ["The measured heat capacity is 18.05 J/(K·mol of atoms), at 298 K (quoted by the CRC Handbook of Chemistry and Physics, 2000).", "The measured standard entropy is 29.18 J/(K·mol of atoms), at 298 K (quoted by the CRC Handbook of Chemistry and Physics, 2000).", "A measured heat capacity is at constant pressure, and so tends to lie above one at constant volume. It also includes any share of the spins and of the conduction electrons.", "A measured entropy includes any share of the spins and of the conduction electrons, and what expansion adds, which a value at a fixed volume leaves out.", "Measured: heat capacity 108.3 J/(mol K), or 18.05 J/(K·mol of atoms) (298.15 K, evaluated compilation).", "Measured: heat capacity 108.3 J/(mol K) (298.15 K, evaluated compilation).", "Measured: heat capacity 108.4 J/(mol K) (298 K).", "Measured: standard entropy 41.89 cal/(mol K), or 29.21 J/(K·mol of atoms) (298 K).", "Measured: standard entropy 175 J/(mol K) (orthorhombic).", "Measured: standard entropy 175.1 J/(mol K) (298.15 K, evaluated compilation)."], "ground_state": {"method": "r²SCAN", "program": "dft", "energy_above_hull_meV_per_atom": 16, "magnetic_order": "none"}, "notes_on_the_results": {"notes": ["The zone's boundary is listed only where a wave doubles the cell. The softest mode there has 54% of its kinetic energy on Cs, 32% on O and 14% on Cl, and moves the atoms mostly along b. O moves furthest.", "In the interpolation, a few waves near zero frequency give 19% of the atoms' mass-weighted mean square displacement when warm. So the displacements at 298 K are unsettled and may be far off, and those at 0 K and the sums at 50 to 200 K are less sure than the rest.", "The dispersion's lines are in the reciprocal axes of the conventional cell, and run from Γ up to the wave that doubles the primitive cell. A point with * is interpolated, which is least sure for the lowest branches, and can make a real mode imaginary. At ζ = 0 the longitudinal modes have their shift for that direction. Here the interpolation may well make the lowest modes too soft."]}, "run_times": {"this_property": ["r²SCAN single point (24 atoms, 32 k-points): 23 s on 4 vCPUs (AMD EPYC).", "r²SCAN single point, 93 runs: from 7 s (24 atoms, 32 k-points) to 25 s (48 atoms, 16 k-points) on 16 vCPUs (AMD EPYC), summing to 24 min.", "r²SCAN DFPT permittivity and Born charges with their ground state (24 atoms, 24 k-points, further k-points of its own for the field's response): 19 s on 16 vCPUs (AMD EPYC).", "phonopy, phonon spectrum and thermal properties from given force constants (24 atoms): 8 s on 4 vCPUs (Intel Xeon).", "phonopy, phonon density of states from given force constants (24 atoms): 2 s on 4 vCPUs (Intel Xeon).", "phonopy, phonon dispersion from given force constants (24 atoms): 2 s on 4 vCPUs (Intel Xeon).", "Together these used 6.5 vCPU-hours."]}}